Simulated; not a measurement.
{"material": "amorphous SiO₂/largely crystalline HfO₂ with an oxide layer of 75% Sn and 25% Ca", "family": "dipole layers between amorphous silica and largely crystalline hafnia", "design": {"dopant": "Ca", "codopant": "Sn", "share": 75}, "added_cations_1e14_per_cm2": {"Ca": 1.81, "Sn": 5.44}, "method": "Learned potentials made this structure. NEP89 quenched the two films, and PET-MAD relaxed them, and then, with every mass set to 25 u, melted the middle of the stack at 5000 K, held it at 3200 K for 4.5 ps, cooled it to 1400 K in 9 ps and then to 100 K, and relaxed it. r²SCAN at 500 eV (PAW, Γ point, dipole correction) then relaxed it for up to 12 steps, towards 0.12 eV/Å. Atoms tagged 0 stayed where the potentials put them, and those tagged 2 moved as one body. The undoped stacks' and crystalline oxides' values were calculated beforehand in the DFT code, with the same PAW files. A threshold shift is the vacuum step of a blank, which is the same stack with a layer of HfO₂, less this stack's.", "check_against_measurements": "This method missed its check: for six elements, differences between mean shifts were 0.32 V off, where 0.25 was allowed and predicting no change gives 0.44. That supports a large change's direction, and not its size. The other quantities are unchecked. No measured shift was compared for Ca. No measured shift was compared for Sn.", "limits": "There is no silicon channel, gate metal or fixed charge, and the layer was put at the interface by hand. The potentials have no explicit long-range electrostatics. PET-MAD's energies favour large dipoles more than r²SCAN's do, so it probably exaggerates differences between layers. The slab's free faces can set its gap. The melt's height is fixed by an assumed volume for each oxide, which the added thickness mostly repeats.", "note": "This is one small glass. Its step scatters from glass to glass by 0.6 to 1.2 V, depending on the layer, so only the mean of many is a prediction. A state's shares are as the DFT code divides it among the atoms, and another division would give other shares.", "zero_of_the_shifts": "The blank only adds HfO₂ to HfO₂, which should shift nothing, yet its vacuum step lies 0.26 ± 0.05 V from that of the stack with no layer, for an unknown cause. So the zero of these shifts is unsure by about that much, and those from the blank were mostly more negative than the measured ones. This layer's mean shift is negative from the blank and positive from the stack with no layer, so the calculation doesn't show which way it moves a threshold.", "threshold_shift_of_all_cells_V": {"mean": -0.205, "standard_error": 0.081, "cells": 120, "mean_from_the_stack_with_no_layer": 0.043}, "r2SCAN": {"vacuum_step_hafnia_less_silica_eV": -1.11, "slab_gap_eV": 2.776, "highest_filled_state_shares": {"O": 0.94, "Si": 0.04, "Hf": 0.0, "Ca": 0.02, "Sn": 0.0}, "lowest_empty_state_shares": {"O": 0.59, "Si": 0.01, "Hf": 0.07, "Ca": 0.01, "Sn": 0.33}, "threshold_shift_V": -0.439, "largest_force_left_eV_per_angstrom": 0.104, "dopants": {"Ca": {"effective_coordination_number": 4.94, "oxygen_bond_angstrom": 2.378, "share_of_its_oxygens_on_Si": 0.91, "share_of_its_oxygens_on_Hf": 0.45}, "Sn": {"effective_coordination_number": 4.92, "oxygen_bond_angstrom": 2.033, "share_of_its_oxygens_on_Si": 0.27, "share_of_its_oxygens_on_Hf": 0.73}}, "Si_O_Si_bridges": 41, "oxygens_on_one_Si": 15, "O_O_bonds": 0}, "structure_from_the_learned_potentials": {"cell_angstrom": [10.5, 10.5, 29.0], "elements": "O O Si O O O O O O O Si O O O Si Si O O Si Si O O Si Si O O Si O Si Si O Si Si Si Si Si O Si Si O Si O Si O O O O O Si O O O O O O Si O O O O O O O Si O O Si O O O O O Hf O O Hf O O O O O Hf Hf Hf O Hf O O O O Hf O O O Hf O O Hf Hf O O O O O O O Hf O O O Hf Hf Hf O O O O O O O O Hf O O O Hf Hf Hf O Hf O Hf O O Hf O O O O Hf Hf Hf O O O O O O Ca O O O O Sn Sn Sn Sn Sn Sn O O O O O O Ca", "tags": "0101110100101101000010010111110001110000000001010000111101111101111110002112122122111122222122111122112112122111211221212211211212222112112212211111111111111111111111", "positions_angstrom": [[8.918, 8.432, 8.298], [3.405, 0.898, 11.86], [9.775, 1.052, 7.064], [8.113, 9.916, 10.067], [10.485, 9.643, 14.74], [5.892, 0.337, 10.894], [4.837, 8.443, 7.896], [0.355, 7.405, 13.395], [6.283, 1.078, 8.512], [0.777, 1.049, 6.477], [3.141, 10.167, 12.965], [5.702, 6.305, 5.468], [0.442, 9.677, 9.844], [5.099, 6.736, 9.894], [7.134, 6.383, 6.34], [4.194, 4.313, 18.946], [3.78, 4.45, 5.213], [2.109, 9.531, 5.352], [1.842, 8.138, 6.193], [5.511, 2.351, 7.866], [7.257, 8.674, 14.153], [2.535, 3.349, 7.166], [4.111, 5.93, 5.863], [8.523, 3.453, 10.372], [6.579, 3.515, 7.643], [8.594, 10.247, 20.269], [0.631, 0.846, 9.809], [3.361, 5.32, 11.808], [1.078, 8.657, 14.089], [9.447, 9.0, 9.746], [4.159, 5.885, 7.487], [8.142, 3.76, 7.365], [2.794, 3.078, 8.735], [0.119, 2.535, 12.338], [1.924, 4.783, 11.242], [10.07, 6.83, 12.087], [8.94, 2.442, 6.765], [2.239, 0.499, 6.05], [9.228, 8.556, 6.707], [8.087, 7.658, 5.938], [5.133, 6.892, 8.33], [8.111, 5.044, 6.34], [3.501, 2.99, 5.902], [4.367, 2.756, 8.935], [4.866, 2.257, 6.392], [0.332, 1.22, 11.342], [2.849, 6.98, 5.544], [7.435, 4.221, 11.336], [3.508, 9.333, 8.225], [3.264, 0.193, 7.331], [6.653, 6.576, 7.882], [2.259, 8.384, 7.762], [4.328, 9.243, 12.292], [0.711, 5.892, 11.358], [1.548, 3.535, 12.243], [4.404, 10.326, 11.048], [0.204, 7.961, 6.25], [2.241, 4.273, 9.708], [7.898, 1.962, 10.349], [5.743, 6.25, 12.905], [3.994, 8.169, 17.076], [2.423, 8.317, 15.029], [8.663, 4.085, 8.876], [7.1, 0.666, 9.878], [3.621, 9.815, 9.75], [9.469, 7.788, 10.851], [4.499, 5.204, 12.973], [1.888, 1.733, 9.23], [8.637, 6.362, 12.72], [9.102, 10.183, 6.455], [2.8, 1.732, 5.119], [9.939, 0.973, 8.684], [10.31, 8.029, 23.454], [5.407, 3.135, 18.854], [5.474, 10.493, 16.16], [6.81, 2.781, 23.456], [7.266, 2.719, 16.818], [1.563, 4.075, 23.828], [3.31, 1.306, 22.067], [7.223, 8.487, 17.9], [10.308, 9.281, 21.87], [3.31, 2.78, 23.454], [2.137, 1.578, 18.403], [0.771, 6.546, 18.234], [3.601, 5.27, 14.345], [8.341, 4.54, 16.604], [8.56, 1.636, 23.881], [3.31, 6.557, 22.069], [6.811, 6.556, 22.068], [8.558, 9.324, 23.828], [8.56, 5.444, 22.356], [8.575, 5.234, 20.314], [10.311, 6.559, 22.065], [1.559, 1.634, 23.879], [6.727, 9.568, 19.691], [8.514, 0.077, 16.058], [3.406, 10.418, 18.289], [10.467, 9.329, 19.769], [3.31, 8.03, 23.456], [5.06, 1.634, 23.88], [3.429, 0.329, 14.391], [1.12, 5.382, 19.992], [10.309, 1.307, 22.068], [5.181, 3.702, 13.005], [5.6, 6.712, 15.705], [5.061, 6.884, 23.88], [3.364, 6.566, 15.863], [6.809, 9.28, 21.872], [10.309, 4.031, 21.874], [1.934, 5.782, 16.833], [8.822, 1.481, 17.95], [10.195, 4.009, 19.734], [6.811, 8.029, 23.455], [7.034, 5.305, 17.992], [8.362, 2.87, 19.369], [5.056, 4.075, 23.829], [8.556, 4.076, 23.83], [6.919, 0.673, 18.438], [6.81, 1.307, 22.069], [5.039, 10.46, 20.293], [8.562, 6.884, 23.881], [5.06, 0.194, 22.356], [0.309, 7.778, 16.655], [1.736, 8.086, 19.362], [3.31, 4.03, 21.87], [3.468, 9.072, 19.755], [7.231, 6.696, 14.308], [1.559, 0.194, 22.353], [5.221, 8.025, 19.451], [5.06, 5.444, 22.356], [5.059, 9.324, 23.829], [8.558, 0.195, 22.355], [6.81, 4.029, 21.873], [0.262, 2.227, 18.858], [3.396, 10.022, 16.277], [1.558, 9.325, 23.827], [2.883, 3.375, 18.988], [9.888, 10.224, 18.046], [3.31, 9.279, 21.871], [10.31, 2.78, 23.456], [5.8, 6.986, 17.679], [1.559, 5.445, 22.356], [1.559, 6.884, 23.881], [9.903, 4.93, 17.889], [6.476, 1.512, 13.79], [9.631, 7.724, 18.961], [9.153, 2.477, 13.232], [4.3, 5.454, 17.777], [6.959, 6.476, 10.908], [5.047, 5.115, 20.168], [0.956, 1.887, 13.78], [3.732, 1.877, 16.8], [1.559, 0.686, 16.585], [10.495, 1.058, 15.279], [9.054, 8.507, 16.997], [7.24, 3.255, 13.169], [5.611, 1.746, 17.354], [6.951, 10.448, 14.812], [6.929, 4.223, 19.768], [8.334, 6.638, 16.051], [9.689, 2.531, 16.381], [7.58, 4.573, 14.667], [1.651, 0.134, 20.114], [1.724, 9.465, 12.825], [9.948, 3.498, 11.069], [3.18, 2.606, 13.753]]}, "structure_after_r2SCAN": {"cell_angstrom": [10.5, 10.5, 29.0], "elements": "O O Si O O O O O O O Si O O O Si Si O O Si Si O O Si Si O O Si O Si Si O Si Si Si Si Si O Si Si O Si O Si O O O O O Si O O O O O O Si O O O O O O O Si O O Si O O O O O Hf O O Hf O O O O O Hf Hf Hf O Hf O O O O Hf O O O Hf O O Hf Hf O O O O O O O Hf O O O Hf Hf Hf O O O O O O O O Hf O O O Hf Hf Hf O Hf O Hf O O Hf O O O O Hf Hf Hf O O O O O O Ca O O O O Sn Sn Sn Sn Sn Sn O O O O O O Ca", "tags": "0101110100101101000010010111110001110000000001010000111101111101111110002112122122111122222122111122112112122111211221212211211212222112112212211111111111111111111111", "positions_angstrom": [[8.918, 8.432, 8.298], [3.334, 0.99, 11.674], [9.775, 1.052, 7.064], [8.118, 9.947, 10.049], [10.272, 9.807, 14.523], [5.886, 0.295, 10.89], [4.837, 8.443, 7.896], [0.294, 7.504, 13.288], [6.283, 1.078, 8.512], [0.777, 1.049, 6.477], [2.972, 10.368, 12.834], [5.702, 6.305, 5.468], [0.443, 9.707, 9.863], [5.095, 6.742, 9.888], [7.134, 6.383, 6.34], [3.971, 4.48, 18.681], [3.78, 4.45, 5.213], [2.109, 9.531, 5.352], [1.842, 8.138, 6.193], [5.511, 2.351, 7.866], [7.174, 8.785, 13.943], [2.535, 3.349, 7.166], [4.111, 5.93, 5.863], [8.461, 3.469, 10.367], [6.579, 3.515, 7.643], [8.392, 10.472, 19.983], [0.633, 0.875, 9.806], [3.304, 5.423, 11.682], [0.907, 8.835, 13.931], [9.446, 9.041, 9.724], [4.159, 5.885, 7.487], [8.142, 3.76, 7.365], [2.794, 3.078, 8.735], [0.081, 2.625, 12.318], [1.875, 4.84, 11.174], [10.021, 6.869, 12.011], [8.94, 2.442, 6.765], [2.239, 0.499, 6.05], [9.228, 8.556, 6.707], [8.087, 7.658, 5.938], [5.133, 6.892, 8.33], [8.111, 5.044, 6.34], [3.501, 2.99, 5.902], [4.367, 2.756, 8.935], [4.866, 2.257, 6.392], [0.284, 1.323, 11.303], [2.849, 6.98, 5.544], [7.326, 4.231, 11.273], [3.508, 9.333, 8.225], [3.264, 0.193, 7.331], [6.653, 6.576, 7.882], [2.259, 8.384, 7.762], [4.206, 9.373, 12.343], [0.66, 5.948, 11.272], [1.497, 3.638, 12.217], [4.37, 10.36, 11.03], [0.204, 7.961, 6.25], [2.189, 4.278, 9.66], [7.874, 1.97, 10.358], [5.675, 6.314, 12.754], [3.771, 8.329, 16.952], [2.245, 8.525, 14.891], [8.663, 4.085, 8.876], [7.084, 0.671, 9.882], [3.619, 9.772, 9.749], [9.42, 7.812, 10.788], [4.419, 5.289, 12.85], [1.895, 1.73, 9.212], [8.584, 6.405, 12.637], [9.102, 10.183, 6.455], [2.8, 1.732, 5.119], [9.939, 0.973, 8.684], [10.088, 8.215, 23.189], [5.167, 3.284, 18.623], [5.243, 10.615, 15.951], [6.588, 2.967, 23.191], [7.026, 2.853, 16.583], [1.341, 4.26, 23.563], [3.088, 1.492, 21.802], [7.038, 8.662, 17.67], [10.086, 9.466, 21.605], [3.088, 2.965, 23.189], [1.882, 1.765, 18.16], [0.591, 6.708, 18.015], [3.499, 5.42, 14.214], [8.172, 4.627, 16.429], [8.338, 1.821, 23.616], [3.088, 6.742, 21.804], [6.589, 6.742, 21.803], [8.336, 9.51, 23.563], [8.338, 5.629, 22.091], [8.348, 5.404, 20.054], [10.089, 6.744, 21.8], [1.337, 1.819, 23.614], [6.518, 9.746, 19.454], [8.289, 0.26, 15.843], [3.251, 10.688, 18.045], [10.279, 9.499, 19.52], [3.088, 8.216, 23.191], [4.838, 1.819, 23.615], [3.212, 0.542, 14.255], [0.922, 5.557, 19.768], [10.088, 1.493, 21.803], [5.068, 3.786, 12.989], [5.438, 6.956, 15.514], [4.839, 7.069, 23.615], [3.19, 6.732, 15.697], [6.587, 9.465, 21.607], [10.087, 4.216, 21.609], [1.729, 5.934, 16.601], [8.587, 1.603, 17.773], [9.983, 4.186, 19.5], [6.589, 8.214, 23.19], [6.823, 5.444, 17.768], [8.136, 3.058, 19.119], [4.834, 4.26, 23.564], [8.335, 4.262, 23.565], [6.664, 0.841, 18.208], [6.588, 1.492, 21.804], [4.827, 10.639, 20.035], [8.34, 7.069, 23.616], [4.838, 0.379, 22.09], [0.127, 7.94, 16.424], [1.543, 8.282, 19.11], [3.088, 4.216, 21.606], [3.284, 9.266, 19.473], [7.1, 6.813, 14.149], [1.337, 0.38, 22.088], [5.038, 8.204, 19.239], [4.838, 5.63, 22.091], [4.837, 9.51, 23.564], [8.337, 0.381, 22.09], [6.588, 4.214, 21.608], [0.022, 2.373, 18.676], [3.154, 10.165, 16.071], [1.336, 9.51, 23.562], [2.641, 3.571, 18.712], [9.692, 10.364, 17.791], [3.088, 9.464, 21.606], [10.088, 2.966, 23.191], [5.629, 7.146, 17.486], [1.337, 5.63, 22.091], [1.337, 7.069, 23.616], [9.734, 5.11, 17.68], [6.312, 1.554, 13.559], [9.443, 7.877, 18.739], [9.064, 2.472, 13.238], [4.104, 5.606, 17.495], [7.004, 6.488, 10.774], [4.82, 5.303, 19.892], [0.876, 2.032, 13.741], [3.531, 2.159, 16.449], [1.316, 0.864, 16.39], [10.185, 1.225, 15.068], [8.869, 8.628, 16.791], [7.116, 3.298, 13.096], [5.365, 1.903, 17.113], [6.729, 10.517, 14.621], [6.696, 4.386, 19.525], [8.163, 6.763, 15.9], [9.468, 2.711, 16.24], [7.46, 4.687, 14.512], [1.441, 0.315, 19.841], [1.566, 9.644, 12.675], [9.845, 3.597, 11.128], [3.036, 2.863, 14.062]]}, "run_times": ["melt and quench of 2 cells with the learned potential PET-MAD, 64 runs (166 atoms): 2,030 to 5,473 s each on 4 vCPUs (AMD EPYC, Intel Xeon).", "r²SCAN relaxation, 126 runs (166 atoms): 122 to 878 s each on 16 vCPUs (AMD EPYC, Intel Xeon).", "HSE06 single point, 4 runs (166 atoms): 543 to 712 s each on 16 vCPUs (AMD EPYC, Intel Xeon)."]}